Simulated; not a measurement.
{"fragment": "CO", "formula": "CO", "covered_by": "O*, 12 in the cell, or 10.7 a nm²", "face": "Mo(110)", "about": "Part of a network of reactions for the thermal atomic layer deposition of Mo on itself. The slab was cut from the crystal at rev-vdW-DF2's lattice (a = 3.149 Å), and is 6.7 Å thick, with its lowest 50% of atoms held. In rev-vdW-DF2's tests of this slab with Cl, CO and an adatom, a finer k-mesh than the energies' moved an energy of adsorption by up to 0.03 eV (1.5%), a wider cell (where the site was the same) by 0.02 eV (0.8%), and more held layers by 0.02 eV (0.9%), where the percentages are of those energies' mean size. ", "method": "Plane-wave PAW DFT in our DFT code. rev-vdW-DF2 made the structures and vibrations, from starts that learned potentials proposed, and r²SCAN+rVV10, optB88-vdW and RPBE are single points on those structures. optB88-vdW is close kin to rev-vdW-DF2, so their agreement shows little. RPBE has no dispersion, so it binds large fragments too weakly, to the slab and to each other. A star marks what is adsorbed. Energies are electronic, with no zero-point energy unless they say so. PET-MAD ran with D3 dispersion. The slab is Mo64, with its lowest 32 atoms held, in a cell of 1.12 nm² by 22.5 Å, with a dipole correction. Its k-mesh is 2×2 shifted for structures and 3×3 for energies, which are extrapolated from a Gaussian smearing of 0.2 eV. Each energy had a search for lower electronic states. rev-vdW-DF2's also tested for a magnet, and the other methods have spin only where it found one. In a bond or a structure the slab's atoms are marked (s) and the layer's (l), and z is from the slab's highest atom under the layer alone. Atoms count as bonded within 1.22 times the sum of their covalent radii plus 0.1 Å, and hollows of different stacking aren't told apart. Wavenumbers are with the slab held still, so by the reduced mass the stretch of a bond to one of its atoms is too low, by up to about half where that atom is much the lighter. The layer is held still too, so the stretch of a heavy atom's bond to one of its light atoms can be several times too low. The layer's copies are spectators, and whatever the equation names is added to them. Every structure has that same count, which stay whole on the slab but are arranged anew, and its energy is taken against the layer alone, as its own search arranged it, which needn't be the lowest way. What is added can squeeze the spectators into the rest of a small cell, which can cost more than on a wide face at this coverage. Only a metal atom that is added, bare or in a complex, may bond to spectators, and not if one of its ligands is their like. Any other bond to one counts as another species, and so as another step. Whether such a layer would form, or last at a process's temperature, isn't tested here.", "the_layer_alone_in_rev-vdW-DF2": {"copies_by_their_bonds": {"O to 3 Mo": 11, "O to 4 Mo": 1}}, "known_errors": ["Against 9 binding energies of H, O and small molecules on Ru, Rh and Ir, derived from measurements, the mean absolute error was 0.33 eV (29% of the mean size) in rev-vdW-DF2, 0.49 (43%) in r²SCAN+rVV10, 0.33 (29%) in optB88-vdW and 0.29 (25%) in RPBE. In rev-vdW-DF2, all of them were too strong. RPBE's error is mostly that of NH₃ and two alkanes, which it binds too weakly or not at all. In rev-vdW-DF2, 7 differences between them of over 0.2 eV (0.61 on average) were 25% off, and 100% had the right sign. So rev-vdW-DF2 missed our pass mark (0.2 eV and 25%, with differences under 50% off and 85% right in sign). Trends between faces are barely tested. No measured case had a halogen, a precursor or a large ligand, or was on Mo or a compound.", "That check is of clean faces. Among spectators only two values were checked, water's binding among O on Ru and CO's barrier to burning among O on Rh (with 0.44 of a layer, against the measured 0.5), and the mean absolute error was 0.18 eV (20% of the mean size) in rev-vdW-DF2, 0.33 (37%) in r²SCAN+rVV10, 0.18 (21%) in optB88-vdW and 0.27 (30%) in RPBE. These are too few for a pass.", "A lower arrangement may exist. A fragment that is no step's reactant has seldom had such a start.", "Of 161 random states and tops on covered faces, a search twice as long from another seed found one lower by over 0.1 eV for 29 (18%), by 1.12 eV at most, and only a higher one for 25. It found one for 1 of the 2 that had none.", "In 14 random cases with no spin in the narrower cells, VASP's r²SCAN+rVV10 gave the saddles' heights over their two ends within 0.008 eV of this program's on average (1.0% of their mean size), and 0.04 eV at worst."], "search": "The learned potential PET-MAD relaxed 56 starts, and then 48 changes to the lowest. Another learned potential relaxed the lowest again. DFT relaxed 5 of the proposed structures.", "reaction": "CO(g) → CO*", "its_energy_eV": {"covered": {"rev-vdW-DF2": -1.65, "r²SCAN+rVV10": -1.77, "optB88-vdW": -1.6, "RPBE": -1.26, "range": "0.51 eV, 32% of their mean size (0.17 eV without RPBE)", "signs": "agree"}, "clean": {"rev-vdW-DF2": -1.97, "r²SCAN+rVV10": -2.17, "optB88-vdW": -1.91, "RPBE": -1.45}}, "rise_from_the_clean_face_eV": {"rev-vdW-DF2": 0.33, "r²SCAN+rVV10": 0.4, "optB88-vdW": 0.31, "RPBE": 0.19, "range": "0.21 eV, 68% of their mean size (0.09 eV without RPBE)", "signs": "agree"}, "in_rev-vdW-DF2": {"bonded": "C to 1 Mo", "bonded_on_the_clean_face": "C to 2 Mo; O to 1 Mo", "bonds_to_the_slab_Å": {"C1–Mo(s)": [2.04]}, "own_bonds_Å": {"C1–O2": 1.16}, "bader_charge_e": -0.33, "bader_charges_e": {"C1": 0.73, "O2": -1.06}, "work_function_eV": {"the_layer_alone": 5.94, "with_it": 6.22}, "wavenumbers_cm-1": "40 49 344 382 386 1951", "to_the_nearest_spectators_Å": ["C1–O(l) 3.23", "C1–O(l) 3.42", "C1–O(l) 3.42"], "structure_Å": "C1 0.00 0.00 1.79; O2 0.15 -0.10 2.93; Mo(s) -0.30 0.20 -0.23; O(l) -2.59 1.82 1.11; O(l) -0.89 -3.22 1.06; O(l) 2.68 1.99 1.04"}, "run_times": ["a search for a fragment's layers with the learned potential PET-MAD (89 atoms): 1,288 s on 16 vCPUs (AMD EPYC).", "anneals by molecular dynamics, and relaxations with a learned potential, and not DFT (76 atoms): 125 s on one shared H100.", "relaxations with a learned potential, and not DFT, 2 runs (76 to 78 atoms): 2 s each on one shared H100.", "rev-vdW-DF2 relaxation of a slab in our DFT code, 10 runs (76 to 78 atoms): 40 to 127 s each on 16 vCPUs (AMD EPYC).", "rev-vdW-DF2 single point on a slab in our DFT code, with a search for lower electronic states, 3 runs (76 to 78 atoms): 17 to 435 s each on 16 vCPUs (AMD EPYC).", "a search for a fragment's poses with the learned potential PET-MAD (66 atoms): 71 s on 16 vCPUs (AMD EPYC).", "a search for a fragment's poses among spectators with the learned potential PET-MAD (78 atoms): 189 s on 16 vCPUs (AMD EPYC).", "r²SCAN+rVV10 single point on a slab in our DFT code, with a search for lower electronic states, 2 runs (76 to 78 atoms): 117 to 234 s each on 16 vCPUs (AMD EPYC).", "optB88-vdW single point on a slab in our DFT code, with a search for lower electronic states, 2 runs (76 to 78 atoms): 35 to 42 s each on 16 vCPUs (AMD EPYC).", "RPBE single point on a slab in our DFT code, with a search for lower electronic states, 2 runs (76 to 78 atoms): 31 to 40 s each on 16 vCPUs (AMD EPYC).", "rev-vdW-DF2 force constants of an adsorbate by finite differences in our DFT code (78 atoms): 222 s on 16 vCPUs (AMD EPYC)."]}